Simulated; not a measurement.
{"formula": "ZrTi2Rh4As4", "space_group": "Pm", "property": "Bader charges", "method": {"name": "r²SCAN, with Bader's analysis of the density", "program": "our DFT code", "known_error": "In our tests on over 100 crystals, our DFT code's and VASP's mean charges of an element differed by 0.01 e in the median, and by about 0.3 e at most, in perchlorates, where our DFT code's match a calculation with all the electrons."}, "notes": ["Sites are numbered by element in the order of the structure's list, and are given only where an element's atoms differ by 0.05 e or more.", "A Bader charge is not an oxidation state: in a salt it's usually smaller, and in an alloy it also counts how the atoms share the space.", "Our own script averages the atoms' charges, and gives any maximum of the density on a bond between two like atoms of a non-metal or metalloid to those atoms.", "Electrons between the atoms, as in an electride, count as an atom's unless the density has a maximum there."], "values": {"mean_charges_e": {"Zr": 1.72, "Ti": 1.46, "Rh": -0.61, "As": -0.55}, "charges_of_unlike_sites_e": {"Rh1": -0.69, "Rh2": -0.6, "Rh3": -0.57, "Rh4": -0.58, "As1": -0.49, "As2": -0.71, "As3": -0.53, "As4": -0.46}, "mean_basin_volumes_Å3": {"Zr": 13.4, "Ti": 10.5, "Rh": 18.0, "As": 18.9}}, "structure": {"cell": {"a": 6.256, "b": 3.934, "c": 7.389, "beta": 90.68}, "sites": [["Zr", "1a", 0, 0, 0], ["Ti", "1b", 0.0681, 0.5, 0.6281], ["Ti", "1b", 0.5547, 0.5, 0.486], ["Rh", "1a", 0.3611, 0, 0.7414], ["Rh", "1a", 0.8771, 0, 0.3728], ["Rh", "1b", 0.1644, 0.5, 0.2592], ["Rh", "1b", 0.6851, 0.5, 0.8612], ["As", "1a", 0.2822, 0, 0.4159], ["As", "1a", 0.7626, 0, 0.6812], ["As", "1b", 0.3068, 0.5, 0.9429], ["As", "1b", 0.7579, 0.5, 0.1906]], "relaxed_in": "r²SCAN", "starting_structure": "a calculated one from the Open Quantum Materials Database"}, "ground_state": {"method": "r²SCAN", "program": "our DFT code", "energy_above_hull_meV_per_atom": 108, "magnetic_order": "none"}, "run_times": {"this_property": ["Our DFT code, r²SCAN single point with Bader charges (11 atoms, 480 k-points): 23 s on 16 vCPUs (AMD EPYC)."]}}